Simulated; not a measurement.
{"formula": "Gd9Bi5O5", "space_group": "P4/n", "property": "Mössbauer parameters", "of": {"nucleus": "155Gd"}, "method": {"name": "r²SCAN", "program": "dft", "known_error": "In our tests its isomer shifts missed 17 measured ones by 0.02 mm/s on average, of a range of 0.7."}, "notes": ["The parameters are for atoms at rest. Velocities are for the γ ray of 86.5 keV. The coupling is eQVzz, for the ground level's tabulated quadrupole moment Q of +1270 mb (Stone, IAEA, INDC(NDS)-0833, 2021). A site's number counts its element's sites in the structure's order.", "The isomer shift is against a source in SmPd₃, from the density at the nucleus by a straight line that is fitted to the measured shifts of 17 sites. Thirteen of those sites are in closely related silicides, and none is in an oxide. In our tests on three metals, Vzz was 0.4 to 1.6 times the measured one.", "Spin–orbit coupling is left out, which can move the gradients at and beside Gd and Bi. In our tests it moved some heavy elements' by next to nothing, and Bi's in Bi₂Se₃ by over half.", "The gradients are those of the magnetic state, whose order, uneven filling of the orbitals or slight distortion can give a site a gradient or an asymmetry that the structure's symmetry forbids.", "A range runs over a site's atoms, which the magnetic state makes differ.", "The remaining notes are on the crystal's structure and ground state.", "r²SCAN can choose the wrong magnetic order in a metal."], "caution": "The crystal's structure or ground state is in some doubt; see the notes after the results.", "structure": {"origin_choice": 2, "cell": {"a": 10.086, "c": 9.049}, "sites": [["Gd", "2c", 0.25, 0.25, 0.1768], ["Gd", "8g", 0.0239, 0.1673, 0.5022], ["Gd", "8g", 0.0445, 0.6449, 0.1617], ["Bi", "2c", 0.25, 0.25, 0.8172], ["Bi", "8g", 0.0549, 0.6545, 0.8013], ["O", "2c", 0.25, 0.25, 0.4349], ["O", "8g", 0.0237, 0.6294, 0.414]], "relaxed_in": "r²SCAN", "starting_structure": "a guess, made by putting other elements into another crystal's structure, and relaxing or resizing it with learned potentials"}, "values": {"sites": {"Gd1": {"isomer_shift_mm_per_s": 0.59, "quadrupole_coupling_mm_per_s": -5.98, "Vzz_1e21_V_per_m2": -13.6, "asymmetry": 0.01, "Vzz_axis": "along c (towards a neighbouring O)"}, "Gd2": {"isomer_shift_mm_per_s": 0.55, "quadrupole_coupling_mm_per_s": -11.91, "Vzz_1e21_V_per_m2": -27.1, "asymmetry": 0.6, "Vzz_axis": "at 22° to its shortest bond (to O)"}, "Gd3": {"isomer_shift_mm_per_s": 0.58, "quadrupole_coupling_mm_per_s": -5.61, "Vzz_1e21_V_per_m2": -12.7, "asymmetry": {"from": 0.3, "to": 0.36}, "Vzz_axis": "towards a neighbouring O"}}, "mean_isomer_shift_mm_per_s": 0.57}, "ground_state": {"method": "r²SCAN", "program": "dft", "energy_above_hull_meV_per_atom": 0, "magnetic_order": "antiferromagnetic", "kind_of_order_is_decided_in_this_method": false}, "notes_on_the_results": {"notes": ["No hyperfine field is given, since in our tests at Eu and Gd its contact part was 3 to 8 times the whole measured field.", "The remaining notes are on the crystal's structure and ground state.", "The magnetic order is undecided, since the lowest states are too close to rank with confidence."]}, "run_times": {"this_property": ["r²SCAN single point with electric field gradients (38 atoms, 120 k-points, spin-polarised): 27 min on 32 vCPUs (AMD EPYC).", "r²SCAN single point with electric field gradients (38 atoms, 54 k-points, spin-polarised): 21 min on 16 vCPUs (AMD EPYC).", "Together these used 20 vCPU-hours."]}}